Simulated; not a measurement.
{"formula": "HgCd3F8", "space_group": "Pm-3m", "property": "Bader charges", "method": {"name": "r²SCAN, with Bader's analysis of the density", "program": "our DFT code", "known_error": "In our tests on over 100 crystals, our DFT code's and VASP's mean charges of an element differed by 0.01 e in the median, and by about 0.3 e at most, in perchlorates, where our DFT code's match a calculation with all the electrons."}, "notes": ["A Bader charge is not an oxidation state: in a salt it's usually smaller, and in an alloy it also counts how the atoms share the space.", "Our own script averages the atoms' charges, and gives any maximum of the density on a bond between two like atoms of a non-metal or metalloid to those atoms.", "The values leave out spin–orbit coupling.", "The remaining notes are on the crystal's structure and ground state.", "The gap of a halide in r²SCAN is typically 25 to 35% too narrow, by our tests.", "With spin–orbit coupling a gap in r²SCAN is usually too narrow, so it needn't be nearer the real one than the gap without."], "structure": {"cell": {"a": 5.429}, "sites": [["Hg", "1a", 0, 0, 0], ["Cd", "3c", 0, 0.5, 0.5], ["F", "8g", 0.2539, 0.2539, 0.2539]], "relaxed_in": "r²SCAN", "starting_structure": "a calculated one from the Alexandria database"}, "values": {"mean_charges_e": {"Hg": 1.37, "Cd": 1.54, "F": -0.75}, "mean_basin_volumes_Å3": {"Hg": 16.9, "Cd": 13.8, "F": 12.7}}, "ground_state": {"method": "r²SCAN", "program": "our DFT code", "energy_above_hull_meV_per_atom": 2, "magnetic_order": "none"}, "run_times": {"this_property": ["Our DFT code, r²SCAN single point with Bader charges (12 atoms, 256 k-points): 13 s on 4 vCPUs (Intel Xeon)."]}}